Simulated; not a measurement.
{"formula": "RbBH4", "space_group": "F-43m", "property": "the elastic constants, and the bulk, shear and Young's moduli", "method": {"name": "small strains, starting from the crystal as relaxed in PBE+D3", "program": "our DFT code", "run_in": "PBE+D3", "as_run": ["Our DFT code strained the relaxed crystal, in PBE+D3."], "in_general": "The cell is strained slightly along each independent direction, its atoms are relaxed, and the elastic constants are read from the stresses, in the ground state's own method and magnetic order. The moduli are Hill's means for a dense polycrystal at 0 K. They say how a perfect crystal gives at first, and nothing of when it yields or breaks. Our DFT code, VASP or ABINIT gives the forces and stresses, and our own scripts fit the constants to them. Outside our DFT code they also relax the atoms, and they correct VASP's stress for its cutoff.", "caveats": ["At room temperature it is cubic, with its BH₄ ions oriented at random. This is an ordered cubic model, in which they all have the same orientation."]}, "notes": ["Our DFT code strained the relaxed crystal, in PBE+D3."], "values": {"bulk_modulus_in_GPa": 14, "shear_modulus_in_GPa": 8, "Young's_modulus_in_GPa": 21}, "structure": {"cell": {"a": 6.885}, "sites": [["Rb", "4a", 0, 0, 0], ["B", "4b", 0.5, 0.5, 0.5], ["H", "16e", 0.3969, 0.3969, 0.3969]], "relaxed_in": "PBE+D3", "starting_structure": "a calculated one from the Materials Project"}, "notes_on_the_results": {"notes": ["Elastic constants in GPa (atoms relaxed under strains of about 1%): C₁₁ = 35.5, C₁₂ = 3.8, C₄₄ = 5.3.", "A polycrystal, by Hill's mean: bulk modulus 14.4 GPa, shear modulus 8.3 GPa, Young's modulus 21.0 GPa, Poisson's ratio 0.26."]}, "run_times": {"this_calculation": ["Our DFT code, PBE+D3 relaxation in a fixed cell for the elastic constants, 2 runs (6 atoms, 6×6×6 k-mesh, 3 steps): 9 to 10 s each on 4 vCPUs (Intel Xeon)."]}}